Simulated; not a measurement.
{"formula": "SrIrF6", "space_group": "R-3", "property": "relaxed structure and formation energy", "method": {"name": "r²SCAN", "program": "Our DFT code, and our DFT code for spin–orbit coupling, in r²SCAN's locally collinear form", "known_error": "On oxides and halides in our tests, it missed measured formation enthalpies by 0.07 eV per atom and volumes by 1% on average. Its competing phases and elements may have used any of our builds. Put on one zero, their energies agreed within 0.13 meV per atom in nine of ten, but about one magnetic run in fifty ended in another state."}, "notes": ["The values with spin–orbit coupling rest on a further run, with no atom moved and the spins started along c. All the others leave it out. In our tests on six compounds, our DFT code and VASP differed by 0.01 eV per atom on average in the coupling's effect on the formation energy.", "The hull is built from a list of measured and predicted phases of these elements, in the same method. Most of those were relaxed by a learned potential and then loosely by DFT, which in a few left the potential's cell as it was.", "In our tests the cohesive energies of 22 transition metals missed by 0.4 eV per atom on average, and a compound carries its elements' errors in proportion.", "The formation energy is relative to fcc Sr (ferromagnetic in r²SCAN, unlike the real metal; the moments lower that metal by about 8 meV per Sr atom), fcc Ir and F₂ molecules.", "The magnetic orders were compared without spin–orbit coupling, which is strong on Ir, and can change which is lowest.", "r²SCAN can choose the wrong magnetic order, or give one to a crystal that really has none."], "caution": "Some of these results are doubtful; see the notes after them.", "structure": {"cell": {"a": 5.365, "c": 15.367}, "sites": [["Sr", "3a", 0, 0, 0], ["Ir", "3b", 0, 0, 0.5], ["F", "18f", 0.0526, 0.3659, 0.2417]], "relaxed_in": "r²SCAN", "before_relaxation": {"source": "a calculated one, made by putting other elements into a structure from the Materials Project or the Crystallography Open Database and relaxing it with the learned potential PET-OMat", "space_group": "R-3", "cell": {"a": 5.947, "c": 15.028}, "sites": [["Sr", "3a", 0, 0, 0], ["Ir", "3b", 0, 0, 0.5], ["F", "18f", 0.0421, 0.4252, 0.2422]]}}, "values": {"formation_energy_eV_per_atom": -2.648, "energy_above_hull_meV_per_atom": 34, "cohesive_energy_eV_per_atom": 4.42, "band_gap_eV": 0.48, "gap_is_direct": false, "least_direct_gap_eV": 0.59, "density_g_per_cm3": 5.12, "volume_Å3_per_atom": 15.96, "magnetic_order": "ferromagnetic", "kind_of_order_is_decided_in_this_method": false, "net_moment_μB_per_formula_unit": 1.0, "formation_energy_with_spin_orbit_eV_per_atom": -2.693, "band_gap_with_spin_orbit_eV": 0.72, "dimensions_of_bonding": 3, "is_polar": false, "nearest_neighbours_Å": {"Ir–F": 1.94, "Sr–F": 2.44}, "neighbours": {"Sr": "6 F at 2.44 Å [SrF₆ octahedron]", "Ir": "6 F at 1.94 Å [IrF₆ octahedron]", "F": "1 Ir at 1.94 Å and 1 Sr at 2.44 Å"}, "lowest_mixture_of_other_formulas": [{"formula": "SrF2", "space_group": "Fm-3m", "share_of_atoms": 0.375, "formation_energy_eV_per_atom": -4.24, "structure_is_from": "the Materials Project"}, {"formula": "IrF3", "space_group": "R-3c", "share_of_atoms": 0.333, "formation_energy_eV_per_atom": -1.534, "structure_is_from": "the Materials Project"}, {"formula": "IrF6", "space_group": "Pnma", "share_of_atoms": 0.292, "formation_energy_eV_per_atom": -1.634, "structure_is_from": "the Materials Project"}], "energy_above_that_mixture_meV_per_atom": -70}, "notes_on_the_results": {"notes": ["DFT reaches this structure both by itself and after a learned potential has taken the relaxation's first steps. Its relaxation looked for no distortion of lower symmetry, except any that an order of spins or orbitals brings. A separate calculation of its harmonic phonons, in the same method, gave an imaginary mode. That may mean that the crystal would distort at 0 K, but in a metal or a magnet it can also be only an error of that calculation. These values are for the structure as given.", "The lowest orders that were compared lie within 1 meV per magnetic atom of each other, so in this method the crystal would order only below about 10 K, if at all, unless other pairs of spins couple more strongly.", "Through its 6 F, Sr shares corners with 6 Ir. Through its 6 F, Ir shares corners with 6 Sr.", "The crystal lies 34 meV per atom above another structure of this formula, one built by analogy with a form of BaIrF₆, in space group P-1. That structure has a formation energy of −2.683 eV per atom and 12.9 Å³ per atom, and is listed with 8 atoms in its primitive cell. On its own mesh of k-points, that structure's gap is 0.7 eV in r²SCAN (a full calculation may find another magnetic order, and a gap that differs by about 1 eV).", "The magnetic order is undecided, since the lowest states are too close to rank with confidence.", "The gap depends on the order: in r²SCAN and on the same k-points, another state, with opposed spins and no net moment, has a gap that is 0.09 eV wider.", "The band gap is indirect, from the zone-boundary point k = (0, 0, 1.5) to Γ. Both edges of the gap belong to the minority spin. The least direct gap within one spin lies at the zone-boundary point k = (0.5, 0, 0.5). Here k is in the reciprocal axes of the conventional cell.", "Without a U, the gap in r²SCAN of a compound with moments on an open d shell can be several times too narrow.", "Spin–orbit coupling takes its largest spin moment from 0.53 to 0.09 μB.", "The two runs' gaps are 0.75 eV with the coupling and 0.51 eV without it, and the gap that is given adds that change to the ground state's own.", "With spin–orbit coupling, Ir's spin density can point many ways within each atom, and r²SCAN has no unique form for that. The run with it takes the locally collinear form, which follows the spin's direction at each point. The gap and Ir's spin can depend strongly on that choice, and on the code. The projected form, which is our DFT code's default and takes only the spin along one axis, tends to give narrower gaps, and the multicollinear form wider ones. None is known to be the most accurate. We haven't tested this form's energies or densities of states against another code."]}, "run_times": {"relaxation_and_ground_state": ["Our DFT code, r²SCAN single point, 9 runs (8 atoms): from 6 s (81 k-points, spin-polarised) to 15 s (400 k-points, spin-polarised) on 4 vCPUs (AMD EPYC), summing to 77 s.", "Our DFT code, r²SCAN single point, 8 runs (spin-polarised): from 5 s (16 atoms, 98 k-points, light settings) to 18 s (16 atoms, 200 k-points) on 16 vCPUs (AMD EPYC), summing to 79 s.", "Our DFT code, r²SCAN relaxation, 5 runs (spin-polarised): from 4 s (8 atoms, 196 k-points, 2 steps) to 22 s (16 atoms, 75 k-points, 10 steps) on 16 vCPUs (AMD EPYC), summing to 57 s.", "Our DFT code, r²SCAN relaxation (8 atoms, 4×4×4 k-mesh, spin-polarised, 4 steps): 8 s on 4 vCPUs (AMD EPYC).", "Our DFT code, r²SCAN single point with band energies, 2 runs (8 atoms, 400 k-points, spin-polarised): 9 s (bands at 28 k-points) and 13 s (bands at 172 k-points) on 16 vCPUs (AMD EPYC).", "Our DFT code, r²SCAN single point with band energies (8 atoms, 100 k-points, bands at 13 k-points, spin-polarised): 19 s on 4 vCPUs (Intel Xeon).", "Our DFT code, r²SCAN+SOC single point with band energies (8 atoms, 100 k-points, bands at 13 k-points, with a search for the band edges over many further k-points): 31 s on 4 vCPUs (AMD EPYC).", "Together these used 51 vCPU-minutes."]}}